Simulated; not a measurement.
{"formula": "PuGa", "space_group": "Immm", "property": "magnetic ground state among collinear orders", "method": {"name": "r²SCAN", "program": "dft", "known_error": "On compounds of Ce, Yb and the actinides in our tests, it told rightly whether a magnet has a net moment or is an antiferromagnet in 29 of 41, and gave moments to 30 of 43 that have no magnetic order."}, "notes": ["The moments are spins alone, and a site's is that within a sphere whose radius is about 0.4 of its atom's shortest bond.", "A label such as Pu2 counts that element's sites, in the structure's order.", "The values with spin–orbit coupling rest on a further run, with no atom moved and the spins started along c. All the others leave it out. A small change in an actinide's spin doesn't show that the coupling matters little.", "The polarisation is averaged over about 0.1 eV.", "A partly filled 5f shell has several states in r²SCAN, and a calculation can end in one that is up to 0.1 eV per atom above the lowest, with another gap and another ranking of the magnetic orders. In our tests, r²SCAN's volumes for metals with moments on plutonium ran from 6% too small to 10% too large. An order of the 5f electrons can distort a crystal far more here than it really does: in our tests it strained a cubic one by 3.5%.", "The moments on plutonium are the spins alone, without the orbital moment, which opposes the spin and is usually as large or larger. The real moments on plutonium, and their order, may be quite different, and in many such metals they vanish. With five 5f electrons plutonium's real moment is about 1 μB at most, and with six it is zero, so a larger spin here doesn't mean a larger real moment.", "DFT can miss strong correlation in the 5f bands of plutonium, so the real states at the Fermi level may be quite different.", "r²SCAN can give a metal moments that are too large, or that the real one lacks, and can choose the wrong order."], "caution": "Some of these results are doubtful; see the notes after them.", "values": {"magnetic_order": "ferromagnetic", "kind_of_order_is_decided_in_this_method": false, "net_moment_μB_per_formula_unit": 5.48, "magnetisation_T": 1.44, "site_moments_μB": {"Pu2": 5.11, "Pu1": 5.16, "Ga": -0.09}, "spin_polarisation_at_fermi_level_percent": 70, "with_spin_orbit": {"sizes_of_spin_moments_μB": {"Pu": 4.9}, "net_spin_moment_μB_per_formula_unit": 5.27}, "without_it_on_the_same_k_points": {"sizes_of_spin_moments_μB": {"Pu": 5.12}, "net_spin_moment_μB_per_formula_unit": 5.45}, "list_of_orders": [{"order": "parallel spins", "energy_meV_per_magnetic_atom": 0}, {"order": "spins opposed in none of the Pu1–Pu1 pairs at 3.17 Å, 1/4 of the Pu1–Pu2 pairs at 3.32 Å and none of the Pu2–Pu2 pairs at 4.13 Å", "energy_meV_per_magnetic_atom": 10.3}, {"order": "spins opposed in none of the Pu1–Pu1 pairs at 3.17 Å, half of the Pu1–Pu2 pairs at 3.32 Å and none of the Pu2–Pu2 pairs at 4.13 Å", "energy_meV_per_magnetic_atom": 13.7}, {"order": "spins opposed in all of the Pu1–Pu1 pairs at 3.17 Å, none of the Pu1–Pu2 pairs at 3.32 Å and all of the Pu2–Pu2 pairs at 4.13 Å", "energy_meV_per_magnetic_atom": 23}]}, "structure": {"cell": {"a": 6.341, "b": 6.755, "c": 8.311}, "sites": [["Pu", "4i", 0, 0, 0.1943], ["Pu", "4j", 0.5, 0, 0.2373], ["Ga", "8n", 0.2892, 0.3049, 0]], "relaxed_in": "r²SCAN", "starting_structure": "a measured one from the Crystallography Open Database"}, "ground_state": {"method": "r²SCAN", "program": "dft", "energy_above_hull_meV_per_atom": 0}, "notes_on_the_results": {"notes": ["By their coarse meshes of k-points, the list's energies can be several meV off.", "The crystal's relaxation began in space group I4/mmm with 8 atoms in the primitive cell, and didn't keep that symmetry.", "The magnetic order is undecided, since the lowest states are too close to rank with confidence. One of them has opposed spins and no net moment, and the values are for another.", "This is the lowest state found from 17 collinear starts. The list's distances and energies, per Pu, are from rougher runs with fewer k-points, on the structure to which parallel spins first relaxed. With the two compared states relaxed and with the full k-points, the best other state (spins opposed in none of the Pu1–Pu1 pairs at 3.17 Å, half of Pu1–Pu2 at 3.32 Å and none of Pu2–Pu2 at 4.13 Å) lies 1.6 meV per Pu higher. The list leaves out further states, from +27 up.", "Parallel spins gain 17.6 meV per Pu by a distortion that changes the crystal's symmetry, to which an opposed order led, and the comparison allows for that. Much of that gain may come from another filling of the f orbitals, and not from the atoms' moves."]}}